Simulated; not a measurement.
{"formula": "Mg7In12Ga", "space_group": "R-3", "property": "plasma frequency and Fermi velocity", "method": {"name": "r²SCAN", "program": "The DFT code and BoltzTraP2 26.3.1", "known_error": "In our tests on 28 metals, its plasma frequencies missed the measured ones by 13% in the median and were mostly too high, most of all in the magnets Fe and FeSn, at 1.7 and 2.6 times the measured."}, "notes": ["BoltzTraP2 interpolated the bands from 14434 irreducible k-points. The sums over the Fermi surface are at 300 K, without spin–orbit coupling. The plasma frequency is Drude's, unscreened. All electrons are taken to have one mean free path λ, which isn't calculated. Correlations that make electrons heavier are left out."], "values": {"plasma_frequency_eV": 5.73, "rms_fermi_velocity_1e5_m_per_s": 8.55, "resistivity_times_mean_free_path_1e-16_ohm_m2": 13.6, "lowest_plasma_frequency_eV": 5.23, "highest_plasma_frequency_eV": 5.97, "resistivity_times_mean_free_path_along_best_axis_1e-16_ohm_m2": 12.9, "resistivity_times_mean_free_path_along_worst_axis_1e-16_ohm_m2": 15.1}, "structure": {"cell": {"a": 13.308, "c": 9.335}, "sites": [["Mg", "3a", 0, 0, 0], ["Mg", "18f", 0.0602, 0.2398, 0.4254], ["In", "18f", 0.0426, 0.2451, 0.0839], ["In", "18f", 0.0411, 0.198, 0.7511], ["Ga", "3b", 0, 0, 0.5]], "relaxed_in": "r²SCAN", "starting_structure": "a calculated one from the Alexandria database"}, "ground_state": {"method": "r²SCAN", "program": "dft", "energy_above_hull_meV_per_atom": 57, "magnetic_order": "none"}, "notes_on_the_results": {"notes": ["The plasma frequency is 5.97 eV in the ab plane and 5.23 along c, with a root mean square of 5.73. On their own k-mesh, these sums have 0.41 states per eV and atom at the Fermi level.", "The resistivity times λ is 12.9 × 10⁻¹⁶ Ω m² in the ab plane and 15.1 along c, with a harmonic mean of 13.6."]}, "run_times": {"this_property": ["r²SCAN single point with band energies, 26 runs (20 atoms, 5×5×5 k-mesh): from 14 s (bands at 34 k-points) to 4.8 min (bands at 1,444 k-points) on 16 vCPUs, summing to 63 min.", "BoltzTraP2, band interpolation and Boltzmann transport, 5 runs (20 atoms): from 5 s (12 bands, 34 irreducible k-points) to 21 s (13 bands, 1,618 irreducible k-points) on 4 vCPUs (AMD EPYC), summing to 51 s.", "BoltzTraP2, band interpolation and Boltzmann transport, 2 runs (20 atoms, 13 bands): 81 s (4,692 irreducible k-points) and 13 min (14,434 irreducible k-points) on 32 vCPUs (AMD EPYC).", "Together these used 24 vCPU-hours."]}}